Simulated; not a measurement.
{"formula": "Ca6Sn2P", "space_group": "P-62m", "property": "Mössbauer parameters", "of": {"nucleus": "119Sn"}, "method": {"name": "r²SCAN", "program": "dft", "known_error": "In our tests its isomer shifts missed 27 measured ones by 0.12 mm/s on average, and its splittings were typically a quarter off, and too large for tin(II)."}, "notes": ["The parameters are for atoms at rest. Velocities are for the γ ray of 23.87 keV. The splitting has the sign of eQVzz, for the excited level's tabulated quadrupole moment Q of −132 mb (Stone, IAEA, INDC(NDS)-0833, 2021).", "The hyperfine field rests on the calculated magnetic order, leaves out its orbital and dipolar parts, and isn't given as a value. At Sb in Pd₂MnSb it was 15% too large (Phys. Rev. C 13, OSTI 7362589).", "The isomer shift is against CaSnO₃ or SnO₂, from the density at the nucleus by a straight line that is fitted to the measured shifts of 27 sites. How well it ranks similar crystals hasn't been tested.", "Spin–orbit coupling is left out, which can move the gradients at and beside Sn. In our tests it moved some heavy elements' by next to nothing, and Bi's in Bi₂Se₃ by over half.", "The gradients are those of the magnetic state, whose order, uneven filling of the orbitals or slight distortion can give a site a gradient or an asymmetry that the structure's symmetry forbids."], "caution": "The crystal's structure or ground state is in some doubt; see the notes after the results.", "values": {"sites": {"Sn": {"isomer_shift_mm_per_s": 1.86, "quadrupole_splitting_mm_per_s": -0.23, "Vzz_1e21_V_per_m2": 2.81, "asymmetry": 0, "Vzz_axis": "along c", "contact_hyperfine_field_T": null}}}, "structure": {"cell": {"a": 8.281, "c": 4.507}, "sites": [["Ca", "3f", 0.2482, 0, 0], ["Ca", "3g", 0.5901, 0, 0.5], ["Sn", "2c", "1/3", "2/3", 0], ["P", "1b", 0, 0, 0.5]], "relaxed_in": "r²SCAN", "starting_structure": "a calculated one from the Alexandria database"}, "ground_state": {"method": "r²SCAN", "program": "dft", "energy_above_hull_meV_per_atom": 109, "magnetic_order": "ferromagnetic"}, "notes_on_the_results": {"notes": ["At Sn the calculation gives a contact hyperfine field of +2.6 T, counted as positive along the crystal's net spin moment.", "By Löwdin's projections, Sn's valence shell holds 1.44 s and 3.62 p electrons, of which the p orbital along the axis of Vzz holds 1.17 electrons, and the two across it 1.23 each on average. These counts move charge from anions to cations, so they compare only between sites with like neighbours, and to about 0.03 electron. In our tests an imbalance of under 0.2 electron followed the gradient poorly. In a few test crystals an s electron was worth about +3.6 mm/s of shift, and a p electron −0.4.", "The remaining notes are on the crystal's structure and ground state.", "DFT often gives a metal weak moments that the real one lacks, so this one's may not be real."]}, "run_times": {"this_property": ["r²SCAN single point with electric field gradients, 2 runs (9 atoms, spin-polarised): 25 s (896 k-points) and 2.4 min (1,800 k-points) on 16 vCPUs.", "r²SCAN single point (9 atoms, 396 k-points, spin-polarised): 70 s on 4 vCPUs (AMD EPYC).", "Together these used 50 vCPU-minutes."]}}